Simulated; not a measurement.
{"step": "CO* → C* + O*", "face": "NiAl(110)", "about": "Part of a network of reactions for the thermal atomic layer deposition of NiAl on itself. The slab was cut from the crystal at rev-vdW-DF2's lattice (a = 2.881 Å), and is 6.2 Å thick, with its lowest 50% of atoms held and Al and Ni outermost. In rev-vdW-DF2 it had the lowest surface energy of 8 endings of 5 low-index faces that aren't polar, each in its smallest cell, at chemical potentials midway between those of the film's equilibria with its two neighbouring solids. In rev-vdW-DF2's tests of this slab with Cl, CO and an adatom, a finer k-mesh than the energies' moved an energy of adsorption by up to 0.02 eV (1.2%), a wider cell (where the site was the same) by 0.01 eV (1.1%), and more held layers by 0.04 eV (2.9%), where the percentages are of those energies' mean size.", "method": "Plane-wave PAW DFT in our DFT code. rev-vdW-DF2 made the structures and vibrations, from starts that learned potentials proposed, and r²SCAN+rVV10, optB88-vdW and RPBE are single points on those structures. optB88-vdW is close kin to rev-vdW-DF2, so their agreement shows little, and RPBE has no dispersion, so it binds large fragments too weakly. A star marks what is adsorbed. Each fragment is alone in its cell on a clean face, where a film that grows is crowded and rough. Energies are electronic, with no zero-point energy unless they say so. The slab is Al32Ni32, with its lowest 32 atoms held, in a cell of 0.94 nm² by 22.5 Å, with a dipole correction. Its k-mesh is 2×2 shifted for structures and 3×3 for energies, which are extrapolated from a Gaussian smearing of 0.2 eV. Each energy had a search for lower electronic states. rev-vdW-DF2's also tested for a magnet, and the other methods have spin only where it found one. Wavenumbers are with the slab held still, so by the reduced mass the stretch of a bond to one of its atoms is too low, by up to about half where that atom is much the lighter. Reactants and products are each at their lowest found, and apart, from runs that aren't among those timed here. Free molecules and solids were relaxed in rev-vdW-DF2 too, in cells and meshes of their own, and each method has one cutoff for them and the slab. Atoms count as bonded within 1.22 times the sum of their covalent radii plus 0.1 Å, and hollows of different stacking aren't told apart.", "search": "The learned potential PET-MAD began 18 scans and 40 guesses with the bonds half made, and refined the lowest, which it also tried at 24 other places. Another learned potential climbed from 32 copies of the lowest tops. DFT tried 1 of the lowest paths, and a lower one may exist. Moves between sites and conformers are taken to be faster than the step. One calculator jumped between all these structures, which is the likely cause of any warning on its trajectory's energy.", "known_errors": ["Against 15 barriers of small molecules on Ru, Rh, Ir and NiAl, derived from measurements (three are those of functionals that match molecular beams, one of them RPBE), the mean absolute error was 0.41 eV (46% of the mean size) in rev-vdW-DF2, 0.50 (55%) in r²SCAN+rVV10, 0.35 (39%) in optB88-vdW and 0.16 (18%) in RPBE. On average rev-vdW-DF2 put the 7 from the gas 0.56 eV (77%) too low, the 5 splittings on the surface 0.29 eV (31%) too low and the 3 recombinations 0.28 eV (22%) too high. In rev-vdW-DF2, 29 differences between them of over 0.2 eV (0.87 on average) were 58% off, and 86% had the right sign. So rev-vdW-DF2 missed our pass mark (0.2 eV and 25%, with differences under 50% off and 85% right in sign). RPBE met it. Trends between faces are barely tested. No measured case had a halogen, a precursor or a large ligand, or was on Mo or a silicide.", "A random 162 steps were searched again on PET-MAD alone, about three times as hard and from another seed. In rev-vdW-DF2 its top was over 0.1 eV lower (about 14% of a typical barrier) in 24, and that much higher in 11. Only 10 of the lower ones were converged saddles that lead to the products, and those were at most 0.5 eV lower.", "As a test of the program alone, VASP made r²SCAN+rVV10 single points on the same structures for 1099 steps of smaller fragments without spin. Its barriers differed from our DFT code's by a mean 0.004 eV (0.6% of their mean size), and by at most 0.03."], "outcome": "The top is a saddle that was converged on DFT's forces, with a negative curvature along its mode. DFT relaxations from its two sides gave the structures before and after it. Those could stop at 0.05 eV/Å, so either may be a shelf and no true minimum.", "top_above_the_reactants_eV": {"rev-vdW-DF2": 1.56, "r²SCAN+rVV10": 1.58, "optB88-vdW": 1.53, "RPBE": 2.04, "range": "0.51 eV, 30% of their mean size (0.05 eV without RPBE)"}, "top_above_the_free_molecule_eV": {"rev-vdW-DF2": 0.28, "r²SCAN+rVV10": 0.11, "optB88-vdW": 0.3, "RPBE": 1.12, "range": "1.01 eV, 223% of their mean size (0.19 eV without RPBE)", "signs": "agree"}, "reaction_energy_eV": {"rev-vdW-DF2": -0.24, "r²SCAN+rVV10": -0.36, "optB88-vdW": -0.36, "RPBE": 0.26, "range": "0.62 eV, 203% of their mean size (0.12 eV without RPBE)", "signs": "differ, but only by RPBE's"}, "rates": {"about": "By transition-state theory, at kT/h over the highest in free energy of the top and the two sides, with no tunnelling, diffusion or count of equivalent paths. Where two fragments meet, a constant is per site, and is to be multiplied by both coverages. The adsorbate's atoms vibrate harmonically on a rigid slab, with imaginary modes and those under 50 cm⁻¹ raised to that, which understates the entropy of what is loosely bound.", "°C": [200, 300, 400], "forward": {"rev-vdW-DF2_zero_point_change_to_the_top_eV": -0.06, "rev-vdW-DF2_prefactor_over_the_top_at_300_°C_per_s": "4.4e+11", "log10_rate_constant_per_s": {"rev-vdW-DF2": [-4.3, -1.5, 0.4], "r²SCAN+rVV10": [-4.5, -1.7, 0.3], "optB88-vdW": [-4.0, -1.3, 0.7], "RPBE": [-9.4, -5.7, -3.1], "range": [5.4, 4.4, 3.8], "range_without_RPBE": [0.5, 0.4, 0.4]}}, "backward": {"rev-vdW-DF2_zero_point_change_to_the_top_eV": -0.04, "rev-vdW-DF2_prefactor_over_the_top_at_300_°C_per_s": "9.9e+12", "log10_rate_constant_per_s": {"rev-vdW-DF2": [-5.9, -2.6, -0.2], "r²SCAN+rVV10": [-7.3, -3.7, -1.2], "optB88-vdW": [-6.8, -3.3, -0.8], "RPBE": [-5.6, -2.3, 0.0], "range": [1.7, 1.4, 1.2], "range_without_RPBE": [1.4, 1.1, 1.0]}}, "from_the_gas": {"about": "Of an ideal gas that is trapped at every collision, and then either leaves or takes this step, on 15 sites a nm².", "collisions_per_site_and_s_at_10_Pa": [15000.0, 14000.0, 13000.0], "log10_chance_per_collision": {"rev-vdW-DF2": [-7.0, -6.4, -6.0], "r²SCAN+rVV10": [-5.2, -5.0, -4.7], "optB88-vdW": [-7.2, -6.6, -6.2], "RPBE": [-15.9, -13.8, -12.2], "range": [10.7, 8.8, 7.5], "range_without_RPBE": [2.0, 1.6, 1.5]}}}, "in_rev-vdW-DF2": {"apart": {"CO*": "C to 1 Ni", "C*": "C to 3 Al and 2 Ni", "O*": "O to 2 Al and 1 Ni"}, "along_the_path": {"before": {"eV_against_the_top_on_the_structures_mesh": -1.04, "parting_C1–O2_Å": 1.32, "bonded": "C to 2 Al and 2 Ni; O to 1 Al"}, "top": {"eV_against_the_top_on_the_structures_mesh": 0.0, "parting_C1–O2_Å": 1.81, "bonded": "C to 3 Al and 2 Ni; O to 2 Al and 1 Ni"}, "after": {"eV_against_the_top_on_the_structures_mesh": -1.74, "parting_C1–O2_Å": 3.13, "bonded": "C to 3 Al and 2 Ni; O to 2 Al and 1 Ni"}}, "at_the_top": {"bonds_to_the_slab_Å": {"C1–Ni(s)": [1.81, 1.83], "C1–Al(s)": [2.05, 2.25, 2.41], "O2–Al(s)": [1.82, 2.25], "O2–Ni(s)": [2.04]}, "bader_charge_e": -2.38, "bader_charges_e": {"C1": -1.18, "O2": -1.19}, "work_function_eV": {"clean": 4.89, "with_it": 4.98}, "d_band_centre_of_the_bonded_atoms_when_clean_eV": -1.53, "largest_move_of_a_slab_atom_Å": 0.42, "wavenumbers_cm-1": "441i 280 326 441 482 700", "structure_Å": "C1 0.00 0.00 0.41; O2 -1.64 -0.09 1.17; Al(s) -0.09 0.10 -1.99; Al(s) 1.68 -1.12 0.09; Al(s) -1.77 1.35 0.06; Ni(s) -0.92 -1.49 -0.12; Ni(s) 0.89 1.51 -0.06; Al(s) -3.35 -1.05 0.08"}}, "notes": ["No barrier was sought between the gas and its adsorbed state."], "run_times": ["a search for a fragment's poses with the learned potential PET-MAD (66 atoms): 128 s on 16 vCPUs (AMD EPYC).", "a search for a step's saddles with the learned potential PET-MAD (66 atoms): 477 s on 16 vCPUs (AMD EPYC).", "rev-vdW-DF2 search for a saddle and its ends in our DFT code, with the learned potential PET-MAD choosing the steps (66 atoms): 193 s on 16 vCPUs (AMD EPYC).", "rev-vdW-DF2 relaxation of a slab in our DFT code (64 atoms): 23 s on 16 vCPUs (AMD EPYC).", "rev-vdW-DF2 single point on a slab in our DFT code, with a search for lower electronic states, 3 runs (64 to 66 atoms): 11 to 148 s each on 16 vCPUs (AMD EPYC).", "r²SCAN+rVV10 single point on a slab in our DFT code, with a search for lower electronic states, 2 runs (64 to 66 atoms): 64 to 71 s each on 16 vCPUs (AMD EPYC).", "optB88-vdW single point on a slab in our DFT code, with a search for lower electronic states, 2 runs (64 to 66 atoms): 18 to 26 s each on 16 vCPUs (AMD EPYC).", "RPBE single point on a slab in our DFT code, with a search for lower electronic states, 2 runs (64 to 66 atoms): 17 to 23 s each on 16 vCPUs (AMD EPYC).", "searches for saddles and their ends with a learned potential, and not DFT (66 atoms): 18 s on one shared H100.", "rev-vdW-DF2 force constants of an adsorbate by finite differences in our DFT code (66 atoms): 91 s on 16 vCPUs (AMD EPYC)."]}